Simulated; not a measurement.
{"what": "Decomposition of Co(CO)4 in the gas", "formula": "CoC4O4", "about": "The first step by which one uncharged molecule falls into two, in the gas, which competes with atomic layer deposition. Routes of several steps, chains of radicals, reactions between molecules and those on surfaces weren't searched, and any of them can be far faster. The molecule is a precursor, a co-reactant or a possible by-product of a cycle that deposits a conductor, and may never have been made. Formulas show which atoms are joined, and no multiple bonds.", "method": {"program": "The DFT code, in Gaussian basis sets, with all electrons and scalar relativity (X2C), but for the values that are marked as in plane waves.", "search": "The learned potential OrbMol-v2 searched each species' shapes, conformers and spins. It also ranked the breaking of every bond outside a ring, and the usual eliminations, in which an atom or group moves through a ring of up to six to another that then leaves. It sought the saddles of up to six with low products. DFT followed the loss of each ligand from a metal, and what the potential found likeliest of the rest. Retro-ene steps, those that break two bonds of a ring, and most within one alkyl group weren't searched.", "structures": "The lowest few forms of each low spin, and the saddles, were relaxed in PBE0-D3(BJ), which also gave the harmonic vibrations. That used x2c-TZVPPall on C and H, and the energies' basis on other atoms.", "energies": "Single points on those structures, each with a search for lower electronic states, in x2c-TZVPPall (quadruple zeta from K on) with added diffuse functions, and with no counterpoise correction. Open shells are unrestricted, and so is a singlet where that lowers it. Each species has the spin that is lowest in ωB97M-V, which is the main method, and a saddle has the molecule's. ωB97M(2) is a double hybrid, which can fail badly for a partly filled d shell.", "CCSD(T)": "On restricted Hartree–Fock orbitals, in x2c-TZVPPall, plus MP2's change on going to x2c-QZVPPall with added diffuse functions. Hf to Hg instead have cc-pwCVTZ-PP and cc-pwCVQZ-PP, with core potentials. The valence is correlated, with any shells just under it. It isn't extrapolated to a complete basis.", "plane_waves": "Four functionals that are used on metals' surfaces are shown for comparison, and enter no rate. They are PAW single points on the same structures and spins, with 10 Å or more between periodic images, and cutoffs centred on 510 or 570 eV. RPBE has no dispersion, and optB88-vdW is close kin to rev-vdW-DF2, so their agreement shows little.", "thermal_terms": "An ideal gas of rigid rotors with unscaled harmonic vibrations, in one conformer. The entropy of modes under about 100 cm⁻¹ is damped by Grimme's formula. All the methods share these terms, and the spin–orbit shift.", "charges_and_bond_orders": "Intrinsic charges come from the DFT code's own form of intrinsic atomic orbitals, and bond orders are Wiberg–Mayer indices in similar orbitals.", "rates": "A channel with a saddle has transition-state theory's rate, with no tunnelling. One without is a rough ceiling, as no path was calculated: the equilibrium constant, times the rate at which its products would rejoin at every collision of hard spheres 5 Å across. That ceiling and kT/h cap every channel. A barrier to rejoining, a change of spin or the need to line up can make the real rate lower by powers of ten. Each is then slowed to 100 Pa of N2 by Lindemann and Hinshelwood's formula, with strong collisions and harmonic states. They're forward rates alone, and an error of 10 kJ/mol changes one 8-fold at 300 °C. The shared entropies' error can be tenfold too, and isn't in the spread."}, "check_against_measurements": "On 25 measured binding enthalpies of neutral ligands (mostly CO on transition metals, and amines and ethers on group 13), ωB97M-V is off by a mean of 13 kJ/mol (12%), and misses the marks that were set beforehand. On 19 measured enthalpies of splitting dimers (halides of Li, Na, K, Al, Ga, In, Sn and Fe, and Al2Me6), ωB97M-V is off by a mean of 5 kJ/mol (3.1%), and passes the marks that were set beforehand. Its cases on iron's chlorides hadn't all given a value. Against 5 measured rates of silanes' and aluminium alkyls' eliminations at high pressure, the rates were off by a mean factor of 18.1 in ωB97M-V, 19.8 in PBE0-D3(BJ) and 86.0 in r²SCAN-D4. As free-energy barriers, in ωB97M-V, 8 differences between them of over 0.2 eV (0.68 on average) were 29% off, and 100% had the right sign. So ωB97M-V missed our pass mark (tenfold, with differences under 50% off and 85% right in sign). No transition metal's rate was checked, nor the slowing at low pressure.", "searched": {"starts_of_the_molecule": 20, "channels_ranked_by_the_learned_potential": 3, "saddles_sought": 0, "saddles_that_it_found": 0}, "doubts": ["Some of these results are doubtful; see the notes after them."], "channels": [{"reaction": "Co(CO)4 → Co(CO)3 + CO", "how": "a ligand leaves the metal", "products_less_the_molecule": {"enthalpy_at_298_K_kJ_per_mol": {"ωB97M-V": 104.3, "PBE0-D3(BJ)": 124.0, "r²SCAN-D4": 154.0, "ωB97M(2)": 194.0, "CCSD(T)": 140.6}, "agreement": "They agree on its sign, and span 90 kJ/mol, or 86% of ωB97M-V's.", "the_same_in_plane_waves": {"rev-vdW-DF2": 159.7, "r²SCAN+rVV10": 155.6, "optB88-vdW": 152.9, "RPBE": 126.3}, "PBE0-D3(BJ)_entropy_at_298_K_and_1_bar_J_per_mol_K": 149}, "ceiling_on_the_forward_rate_at_300_°C": {"log10_per_s_in_100_Pa_of_N2": {"ωB97M-V": 5.0, "PBE0-D3(BJ)": 4.2, "r²SCAN-D4": 2.7, "ωB97M(2)": -0.1, "CCSD(T)": 3.4}, "in_ωB97M-V": {"at_high_pressure": {"log10_per_s": 8.2, "Arrhenius_energy_kJ_per_mol": 103, "log10_of_the_prefactor_per_s": 17.6}, "log10_of_the_share_of_10_Pa_of_this_reactant_that_this_step_alone_would_split_at_equilibrium": 0.0}}}, {"reaction": "Co2(CO)8 → Co2(CO)7 + CO", "how": "a ligand leaves the metal", "products_less_the_molecule": {"enthalpy_at_298_K_kJ_per_mol": {"ωB97M-V": 34.0, "PBE0-D3(BJ)": 73.7, "r²SCAN-D4": 123.0, "ωB97M(2)": 217.9, "CCSD(T)": 92.1}, "agreement": "They agree on its sign, and span 184 kJ/mol, or 542% of ωB97M-V's.", "the_same_in_plane_waves": {"rev-vdW-DF2": 167.2, "r²SCAN+rVV10": 124.0, "optB88-vdW": 156.3, "RPBE": 111.0}, "PBE0-D3(BJ)_entropy_at_298_K_and_1_bar_J_per_mol_K": 191}, "spin": "Reaching the products' lowest spins needs a change of spin, whose crossing wasn't calculated.", "ceiling_on_the_forward_rate_at_300_°C": {"log10_per_s_in_100_Pa_of_N2": {"ωB97M-V": 6.8, "PBE0-D3(BJ)": 6.8, "r²SCAN-D4": 6.6, "ωB97M(2)": -0.1, "CCSD(T)": 6.8}, "in_ωB97M-V": {"at_high_pressure": {"log10_per_s": 13.1, "Arrhenius_energy_kJ_per_mol": 5, "log10_of_the_prefactor_per_s": 13.5}, "log10_of_the_share_of_10_Pa_of_this_reactant_that_this_step_alone_would_split_at_equilibrium": 0.0}}}], "oligomers": {"Co2(CO)8 → 2 Co(CO)4": {"enthalpy_at_298_K_kJ_per_mol": {"ωB97M-V": 58.9, "PBE0-D3(BJ)": 83.7, "r²SCAN-D4": 121.9, "ωB97M(2)": 242.6, "CCSD(T)": 122.2}, "agreement": "They agree on its sign, and span 184 kJ/mol, or 312% of ωB97M-V's.", "the_same_in_plane_waves": {"rev-vdW-DF2": 146.6, "r²SCAN+rVV10": 126.7, "optB88-vdW": 141.4, "RPBE": 70.5}, "PBE0-D3(BJ)_entropy_at_298_K_and_1_bar_J_per_mol_K": 219}, "log10_of_the_share_of_formula_units_that_are_single_in_10_Pa": {"100 °C": {"ωB97M-V": 0.0, "PBE0-D3(BJ)": 0.0, "r²SCAN-D4": -1.1, "ωB97M(2)": -9.5, "CCSD(T)": -1.1}, "200 °C": {"ωB97M-V": 0.0, "PBE0-D3(BJ)": 0.0, "r²SCAN-D4": 0.0, "ωB97M(2)": -5.9, "CCSD(T)": 0.0}, "300 °C": {"ωB97M-V": 0.0, "PBE0-D3(BJ)": 0.0, "r²SCAN-D4": 0.0, "ωB97M(2)": -3.5, "CCSD(T)": 0.0}, "400 °C": {"ωB97M-V": 0.0, "PBE0-D3(BJ)": 0.0, "r²SCAN-D4": 0.0, "ωB97M(2)": -1.8, "CCSD(T)": 0.0}}}, "these_channels_together": {"conditions": "10 Pa of the vapour in 100 Pa of N2. In ωB97M-V at 300 °C the fastest is Co(CO)4 → Co(CO)3 + CO, which has only a ceiling. Each channel is weighted by the share of the formula units that are in its reactant.", "fastest_of_them_at_300_°C": {"ωB97M-V": "Co(CO)4 → Co(CO)3 + CO", "PBE0-D3(BJ)": "Co(CO)4 → Co(CO)3 + CO", "r²SCAN-D4": "Co(CO)4 → Co(CO)3 + CO", "ωB97M(2)": "Co2(CO)8 → Co2(CO)7 + CO", "CCSD(T)": "Co(CO)4 → Co(CO)3 + CO"}, "log10_of_the_ceiling_on_the_forward_rate_per_s": {"100 °C": {"ωB97M-V": 1.7, "PBE0-D3(BJ)": 3.0, "r²SCAN-D4": 2.6, "ωB97M(2)": -10.6, "CCSD(T)": 6.0}, "200 °C": {"ωB97M-V": 3.9, "PBE0-D3(BJ)": 2.6, "r²SCAN-D4": 4.0, "ωB97M(2)": -4.2, "CCSD(T)": 4.8}, "300 °C": {"ωB97M-V": 5.0, "PBE0-D3(BJ)": 4.2, "r²SCAN-D4": 2.8, "ωB97M(2)": -0.1, "CCSD(T)": 3.4}, "400 °C": {"ωB97M-V": 5.7, "PBE0-D3(BJ)": 5.1, "r²SCAN-D4": 4.0, "ωB97M(2)": 2.8, "CCSD(T)": 4.5}}, "spread_across_methods_in_powers_of_ten": {"100 °C": 16.6, "200 °C": 9.0, "300 °C": 5.1, "400 °C": 2.9}, "°C_at_which_the_ceiling_on_the_forward_rate_reaches_0.01_per_s": {"ωB97M-V": "under 25", "PBE0-D3(BJ)": "under 25", "r²SCAN-D4": "under 25", "ωB97M(2)": 250, "CCSD(T)": "under 25"}, "°C_at_which_Co(CO)4 → Co(CO)3 + CO_alone_would_split_1%_of_10_Pa_of_its_reactant_at_equilibrium": {"ωB97M-V": 70, "PBE0-D3(BJ)": 135, "r²SCAN-D4": 235, "ωB97M(2)": 365, "CCSD(T)": 190}}, "species": [{"species": "Co(CO)4", "spin_in_ωB97M-V": "doublet", "spins_relaxed_in_DFT": ["doublet"], "in_PBE0-D3(BJ)": {"ligands": [{"ligand": "CO", "count": 4, "distances_Å": {"Co–C": [1.819]}, "summed_bond_order": 0.69, "intrinsic_charge_e": -0.15}], "centre's_charge_e": {"intrinsic": 0.67, "Bader": 0.63}, "dipole_moment_D": 0.36, "highest_filled_level_eV": -7.06, "orbital_gap_eV": 3.74, "zero_point_energy_kJ_per_mol": 84.7, "entropy_at_298_K_J_per_mol_K": 410, "atoms_Å": "Co 0.000 0.000 0.000; C 0.199 -1.320 1.235; O 0.322 -2.142 2.006; C -1.776 -0.179 -0.300; O -2.890 -0.314 -0.468; C 0.550 1.398 1.009; O 0.901 2.253 1.668; C 1.137 -0.634 -1.257; O 1.856 -1.060 -2.025"}}, {"species": "Co2(CO)8", "spin_in_ωB97M-V": "singlet", "spins_relaxed_in_DFT": ["singlet", "triplet"], "in_PBE0-D3(BJ)": {"ligands": [{"ligand": "CO", "count": 8, "distances_Å": {"Co–C": [1.768]}, "summed_bond_order": 0.7, "intrinsic_charge_e": -0.16}], "distances_from_the_first_centre_to_the_others_Å": [2.583], "first_centre's_charge_e": {"intrinsic": 0.57, "Bader": 0.55}, "atoms_Å": "Co 0.000 0.000 0.000; C -1.610 -0.499 -0.536; O -2.666 -0.736 -0.887; C -0.405 -2.194 1.686; O -0.771 -2.032 2.752; C 0.415 0.941 -1.449; O 0.669 1.585 -2.349; C -0.536 0.943 1.408; O -0.872 1.588 2.279; Co 0.165 -2.578 0.057; C -1.200 -3.621 -0.397; O -2.042 -4.329 -0.677; C 1.659 -0.266 0.553; O 2.736 -0.351 0.911; C 1.651 -3.418 0.552; O 2.575 -3.999 0.860; C 0.686 -2.196 -1.590; O 1.032 -2.036 -2.663"}}, {"species": "Co(CO)3", "spin_in_ωB97M-V": "doublet", "spins_relaxed_in_DFT": ["doublet"], "in_PBE0-D3(BJ)": {"ligands": [{"ligand": "CO", "count": 3, "distances_Å": {"Co–C": [1.806]}, "summed_bond_order": 0.74, "intrinsic_charge_e": -0.21}], "centre's_charge_e": {"intrinsic": 0.63, "Bader": 0.65}, "atoms_Å": "Co 0.000 0.000 0.000; C 0.622 1.203 -1.194; O 1.015 1.961 -1.947; C 1.030 -0.500 1.397; O 1.680 -0.814 2.277; C -1.651 -0.702 -0.204; O -2.692 -1.144 -0.332"}}, {"species": "CO", "spin_in_ωB97M-V": "singlet", "in_PBE0-D3(BJ)": {"bond_lengths_Å": {"C–O": [1.12]}, "atoms_Å": "C 0.000 0.000 0.000; O -1.112 0.001 -0.160"}}, {"species": "Co2(CO)7", "spin_in_ωB97M-V": "triplet", "spins_relaxed_in_DFT": ["singlet", "triplet"], "other_low_spins'_electronic_energies_over_it_kJ_per_mol": {"singlet": {"ωB97M-V": 53.9, "PBE0-D3(BJ)": 38.4, "r²SCAN-D4": 11.5, "ωB97M(2)": -78.4}}, "in_PBE0-D3(BJ)": {"ligands": [{"ligand": "CO", "count": 4, "distances_Å": {"Co–C": [1.762]}, "summed_bond_order": 0.74, "intrinsic_charge_e": -0.29}, {"ligand": "CO", "count": 3, "distances_Å": {"Co–C": [1.886]}, "summed_bond_order": 0.57, "intrinsic_charge_e": -0.1}], "distances_from_the_first_centre_to_the_others_Å": [2.379], "first_centre's_charge_e": {"intrinsic": 0.81, "Bader": 0.77}, "atoms_Å": "Co 0.000 0.000 0.000; C 0.941 -2.027 1.466; O 2.024 -2.072 1.833; C -1.258 1.009 -0.979; O -2.062 1.557 -1.550; C 1.414 -0.081 -1.246; O 2.259 -0.204 -1.983; C 0.656 1.318 1.180; O 1.035 2.058 1.942; Co -0.743 -2.050 0.951; C -1.033 -2.344 -0.762; O -1.245 -2.598 -1.857; C -1.294 -3.567 1.654; O -1.649 -4.547 2.108; C -1.818 -0.899 1.741; O -2.544 -0.205 2.288"}}], "relaxed_again_in_plane_waves": {"method": "From the same search, relaxed in rev-vdW-DF2 with the spin held, and with vibrations by finite differences. Its entropy is harmonic, at 1 bar, with softer modes raised to 50 cm⁻¹.", "species": [{"species": "Co(CO)4", "in_rev-vdW-DF2": {"spin": "doublet", "entropy_at_298_K_J_per_mol_K": 428, "wavenumbers_cm⁻¹_(imaginary_as_negative)": "60 60 75 76 82 301 302 319 393 395 408 472 482 484 514 515 517 2004 2004 2009 2076"}}, {"species": "Co2(CO)8", "in_rev-vdW-DF2": {"spin": "singlet", "entropy_at_298_K_J_per_mol_K": 637, "wavenumbers_cm⁻¹_(imaginary_as_negative)": "27 34 38 64 67 73 74 84 86 92 92 105 106 212 232 246 320 347 357 372 376 383 413 417 439 454 458 458 477 478 486 497 531 534 542 554 565 573 588 651 1867 1878 2020 2022 2030 2030 2055 2094"}}]}, "notes_on_the_results": {"doubts": ["ωB97M-V's energy of Co(CO)4 → Co(CO)3 + CO is 36 kJ/mol below CCSD(T)'s 147 (both electronic), so the main value is unsure.", "The energy of Co(CO)4 → Co(CO)3 + CO by ωB97M(2) lies 40 kJ/mol outside the other functionals' 111 to 160 (all electronic). Either side may be wrong.", "ωB97M-V's energy of Co2(CO)8 → Co2(CO)7 + CO is 58 kJ/mol below CCSD(T)'s 102 (both electronic), so the main value is unsure.", "The energy of Co2(CO)8 → Co2(CO)7 + CO by ωB97M(2) lies 95 kJ/mol outside the other functionals' 44 to 133 (all electronic). Either side may be wrong.", "ωB97M-V's energy to split Co2(CO)8 is 63 kJ/mol below CCSD(T)'s 133 (both electronic), so the main value is unsure.", "The energy to split Co2(CO)8 by ωB97M(2) lies 121 kJ/mol outside the other functionals' 69 to 132 (all electronic). Either side may be wrong.", "CCSD(T) is unsure for Co2(CO)8, whose T1 diagnostic is 0.051.", "CCSD(T) is unsure for Co2(CO)7, whose T1 diagnostic is 0.043.", "The methods disagree on the spin of Co2(CO)7: the singlet is lower in ωB97M(2). Every value is for the triplet."]}, "run_times": ["search over shapes, conformers and spins, with the learned potential OrbMol-v2, 5 runs (2 to 18 atoms): 9 to 569 s each on 4 vCPUs (AMD EPYC, Intel Xeon).", "rev-vdW-DF2 relaxations and vibrations in plane waves, in the DFT code (9 atoms): 1,369 s on 8 vCPUs (AMD EPYC).", "single points in four functionals in plane waves, in the DFT code, 4 runs (2 to 9 atoms): 57 to 129 s each on 8 vCPUs (AMD EPYC).", "rev-vdW-DF2 relaxations and vibrations in plane waves, in the DFT code (18 atoms): 7,150 s on 16 vCPUs (AMD EPYC).", "single points in four functionals in plane waves, in the DFT code, 3 runs (16 to 18 atoms): 97 to 116 s each on 16 vCPUs (AMD EPYC).", "PBE0-D3(BJ) relaxations and vibrations, in the DFT code, 3 runs (2 to 9 atoms): 9 to 1,191 s each on 4 vCPUs (AMD EPYC).", "single points in four functionals, with PBE0's charges and bond orders, in the DFT code, 3 runs (2 to 9 atoms): 7 to 161 s each on 4 vCPUs (AMD EPYC).", "survey of the ways to fall apart, with the learned potential OrbMol-v2 (9 atoms): 24 s on 4 vCPUs (AMD EPYC).", "CCSD(T) in a triple-zeta basis, and MP2 in a quadruple-zeta one, in the DFT code, 2 runs (7 to 9 atoms): 580 to 1,601 s each on 16 vCPUs (AMD EPYC).", "PBE0-D3(BJ) relaxations and vibrations, in the DFT code (18 atoms): 270 s on one H200.", "single points in four functionals, with PBE0's charges and bond orders, in the DFT code, 3 runs (16 to 18 atoms): 279 to 657 s each on 16 vCPUs (AMD EPYC).", "CCSD(T) in a triple-zeta basis, and MP2 in a quadruple-zeta one, in the DFT code, 2 runs (16 to 18 atoms): 128 to 314 s each on one H200.", "CCSD(T) in a triple-zeta basis, and MP2 in a quadruple-zeta one, in the DFT code, in which at least one calculation stopped for want of memory (7 atoms): 552 s on 8 vCPUs (AMD EPYC).", "CCSD(T) in a triple-zeta basis, and MP2 in a quadruple-zeta one, in the DFT code (2 atoms): 4 s on 4 vCPUs (AMD EPYC).", "PBE0-D3(BJ) relaxations and vibrations, in the DFT code (16 atoms): 3,353 s on 32 vCPUs (AMD EPYC)."]}